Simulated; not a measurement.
{"formula": "Ca3ZrSi2O9", "space_group": "P2_1/c", "property": "formation and cohesive energy", "units": {"formation energy": "eV per atom", "cohesive energy": "eV per atom"}, "notes": ["The measured volume is a single paper's, mostly at room temperature, and other papers' can differ from it by 1 or 2%.", "These energies are for 0 K, without zero-point motion, and without spin–orbit coupling unless their method names it.", "The starting structure is a measured one from the Crystallography Open Database, with 60 atoms in the primitive cell.", "A method without structure_from relaxed the crystal itself. Its time sums all of its runs on this crystal, with any search of magnetic orders. A method with structure_from starts from that ground state, whose runs its time leaves out, and so does one with relaxed_again_from, which then relaxes the crystal by its own method. Runs on elements and free atoms, which many crystals share, are mostly left out too. Machines differ, so like runs' times can differ severalfold. K-points are counted before symmetry."], "calculated": {"the local density approximation": [{"method": "LDA", "program": "dft", "notes": ["Its PAW files were made for PBE, and in tests two programs' LDA formation energies typically differed by 0.01 eV per atom, and by 0.02 in oxides."], "values": {"formation energy": -3.484}, "volume_above_measured_percent": -4.3, "vCPU_hours": 0.59, "longest_run": "LDA single point with band energies (60 atoms, 16 k-points, bands at 60 k-points): 54 s on 16 vCPUs (AMD EPYC)"}], "GGAs": [{"method": "BLYP", "program": "dft", "values": {"formation energy": -3.268}, "volume_above_measured_percent": 5.2, "vCPU_hours": 0.74, "longest_run": "BLYP single point (60 atoms, 54 k-points): 53 s on 16 vCPUs (AMD EPYC)"}, {"method": "PBE", "program": "dft", "values": {"formation energy": -3.125}, "volume_above_measured_percent": 2.7, "vCPU_hours": 0.9, "longest_run": "PBE single point (60 atoms, 54 k-points): 54 s on 16 vCPUs (AMD EPYC)"}, {"method": "PBEsol", "program": "dft", "values": {"formation energy": -3.206}, "volume_above_measured_percent": -0.9, "vCPU_hours": 0.68, "longest_run": "PBEsol single point with band energies (60 atoms, 12 k-points, bands at 60 k-points): 49 s on 16 vCPUs (Intel Xeon)"}, {"method": "revPBE", "program": "dft", "values": {"formation energy": -2.975}, "volume_above_measured_percent": 5.4, "vCPU_hours": 0.88, "longest_run": "revPBE relaxation (60 atoms, 12 k-points, 8 steps): 70 s on 16 vCPUs (Intel Xeon)"}, {"method": "RPBE", "program": "dft", "values": {"formation energy": -2.962}, "volume_above_measured_percent": 6.3, "vCPU_hours": 0.55, "longest_run": "RPBE single point with band energies (60 atoms, 12 k-points, bands at 60 k-points): 42 s on 16 vCPUs (AMD EPYC)"}], "GGAs with dispersion forces": [{"method": "PBE+D3", "program": "dft", "values": {"formation energy": -3.207}, "volume_above_measured_percent": 0.2, "vCPU_hours": 0.86, "longest_run": "PBE+D3 relaxation (60 atoms, 12 k-points, 7 steps): 61 s on 16 vCPUs (Intel Xeon)"}, {"method": "revPBE+D3", "program": "dft", "values": {"formation energy": -3.134}, "volume_above_measured_percent": 0.3, "vCPU_hours": 1.2, "longest_run": "revPBE+D3 single point with band energies (60 atoms, 12 k-points, bands at 60 k-points): 3.1 min on 16 vCPUs (Intel Xeon)"}], "meta-GGAs": [{"method": "r²SCAN", "program": "dft", "values": {"formation energy": -3.401, "cohesive energy": 6.52}, "volume_above_measured_percent": 0.0, "vCPU_hours": 0.74, "longest_run": "r²SCAN single point with band energies (60 atoms, 12 k-points, bands at 60 k-points): 47 s on 16 vCPUs (AMD EPYC)", "notes_on_the_results": {"notes": ["Its formation energy is from fcc Ca (space group Fm-3m), ω-Zr (space group P6/mmm, lower in r²SCAN than its usual form), Si (space group Fd-3m) and O₂ molecules."]}}, {"method": "r²SCAN+D3", "program": "dft", "values": {"formation energy": -3.444}, "volume_above_measured_percent": -1.1, "vCPU_hours": 0.97, "longest_run": "r²SCAN+D3 single point with band energies (60 atoms, 12 k-points, bands at 60 k-points): 2.1 min on 16 vCPUs (Intel Xeon)"}, {"method": "r²SCAN+D4", "program": "dft", "values": {"formation energy": -3.438}, "volume_above_measured_percent": -0.8, "vCPU_hours": 0.76, "longest_run": "r²SCAN+D4 single point with band energies (60 atoms, 12 k-points, bands at 60 k-points): 71 s on 16 vCPUs (AMD EPYC)"}, {"method": "r²SCAN+rVV10", "program": "dft", "values": {"formation energy": -3.448, "cohesive energy": 6.64}, "volume_above_measured_percent": -1.0, "vCPU_hours": 0.66, "longest_run": "r²SCAN+rVV10 single point with band energies (60 atoms, 12 k-points, bands at 60 k-points): 47 s on 16 vCPUs (AMD EPYC)", "notes_on_the_results": {"notes": ["Its formation energy is from fcc Ca (space group Fm-3m), ω-Zr (space group P6/mmm, lower in r²SCAN+rVV10 than its usual form), Si (space group Fd-3m) and O₂ molecules."]}}], "hybrid functionals": [{"method": "B3LYP", "program": "dft", "values": {"formation energy": -3.423}, "volume_above_measured_percent": 2.5, "vCPU_hours": 2.5, "longest_run": "B3LYP single point with band energies (60 atoms, 12 k-points, bands at 3 k-points): 1.9 min on 32 vCPUs (AMD EPYC)"}, {"method": "HSE06", "program": "dft", "values": {"formation energy": -3.251}, "volume_above_measured_percent": 0.4, "vCPU_hours": 2.1, "longest_run": "HSE06 relaxation (60 atoms, 6 k-points, 6 steps): 3.5 min on 16 vCPUs (Intel Xeon)"}, {"method": "HSE06+D3", "program": "dft", "values": {"formation energy": -3.336}, "volume_above_measured_percent": -2.5, "vCPU_hours": 2.0, "longest_run": "HSE06+D3 relaxation (60 atoms, 6 k-points, 6 steps): 2.4 min on 16 vCPUs (Intel Xeon)"}, {"method": "HSEsol", "program": "dft", "values": {"formation energy": -3.333}, "volume_above_measured_percent": -2.2, "vCPU_hours": 10, "longest_run": "HSEsol relaxation (60 atoms, 6 k-points, 6 steps): 15 min on 16 vCPUs (AMD EPYC)"}, {"method": "PBE0", "program": "dft", "values": {"formation energy": -3.266}, "volume_above_measured_percent": 0.3, "vCPU_hours": 2.0, "longest_run": "PBE0 relaxation (60 atoms, 6 k-points, 6 steps): 2.2 min on 16 vCPUs (AMD EPYC)"}, {"method": "r²SCAN0", "program": "dft", "values": {"formation energy": -3.455}, "volume_above_measured_percent": -1.2, "vCPU_hours": 1.9, "longest_run": "r²SCAN0 relaxation (60 atoms, 6 k-points, 7 steps): 1.8 min on 16 vCPUs (AMD EPYC)"}, {"method": "r²SCANh", "program": "dft", "values": {"formation energy": -3.424}, "volume_above_measured_percent": -0.5, "vCPU_hours": 2.1, "longest_run": "r²SCAN single point (60 atoms, 54 k-points): 1.8 min on 16 vCPUs (Intel Xeon)"}]}}